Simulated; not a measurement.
{"formula": "CeCu4Al", "space_group": "Cmmm", "property": "orbital make-up of the electronic states", "method": {"name": "r²SCAN, with Löwdin's projections of the states", "program": "our DFT code", "known_error": "In our tests on 61 crystals, our DFT code and VASP agreed within 0.05 eV on a centre and 1 point on a share nine times in ten, but another choice of orbitals often changes a share by 10 to 60% of itself, and typically moves a centre by 0.1 eV, or by 0.3 for an early metal's d and 0.7 for a metal's p."}, "notes": ["Our DFT code projects the states on free atoms' orbitals, made orthogonal by Löwdin's method, and our own script averages over energy, so counts and shares are approximate.", "A shell's centre is the mean energy of the middle 80% of its filled states, over all its element's atoms, and its marks are the means around their 10% and 90% points. Its count includes its share of the bonds, so a formally empty shell has one too.", "Energies are from the Fermi level, and states are counted down to −12 eV, or −17 for Ce 5d and Al 3p. A shell may have gaps between its marks, so its centre is a mean and needn't be a level. Weight in a distant band can pull a mark far out, and the centre too.", "Densities of states are of both spins, and are converged to about 5%, except beside narrow peaks and in dips. Those at the Fermi level are averaged over about 0.1 eV, so beside a steep edge they take in its tail.", "The rest of the states lies in shells that aren't named, such as most elements' outer s, or in no orbital, as between the atoms. Most metals' empty p shells aren't projected on, so their neighbours' counts and shares take in part of that weight.", "The d shell of Ce is wide enough to take in part of the neighbours' states, so its weight in the filled states and at the Fermi level can be too high.", "These states are calculated without spin–orbit coupling, which would split Ce 4f.", "The remaining notes are on the crystal's structure and ground state.", "r²SCAN leaves the 4f electron of trivalent Ce at the Fermi level, which can make an insulator a metal. A partly filled 4f shell has several states in r²SCAN, and a calculation can end in one that is up to 0.1 eV per atom above the lowest.", "r²SCAN can give a metal moments that are too large, or that the real one lacks, and can choose the wrong order."], "structure": {"cell": {"a": 5.17, "b": 8.787, "c": 4.161}, "sites": [["Ce", "2a", 0, 0, 0], ["Cu", "4f", 0.25, 0.25, 0.5], ["Cu", "4i", 0, 0.3326, 0], ["Al", "2c", 0.5, 0, 0.5]], "relaxed_in": "r²SCAN", "starting_structure": "a calculated one from the Materials Project"}, "values": {"filled_shells": {"Ce 5d": {"electrons_per_atom": 2.6, "centre_eV": -2.41, "lower_mark_eV": -5.7, "upper_mark_eV": -0.3}, "Ce 4f": {"electrons_per_atom": 1.1, "centre_eV": -0.41, "lower_mark_eV": -2.4, "upper_mark_eV": -0.1}, "Cu 3d": {"electrons_per_atom": 9.7, "centre_eV": -3.21, "lower_mark_eV": -4.2, "upper_mark_eV": -2.2}, "Al 3p": {"electrons_per_atom": 2.6, "centre_eV": -2.97, "lower_mark_eV": -5.9, "upper_mark_eV": -0.4}}, "states_at_the_fermi_level_per_eV_per_atom": 0.67, "mean_states_per_eV_per_atom_in_ranges_from_the_fermi_level": {"−1.5 to 0 eV": 0.59, "−0.3 to 0 eV": 0.81, "0 to 0.3 eV": 0.66, "0 to 1.5 eV": 1.33}, "shares_at_the_fermi_level_percent": {"Ce 4f": 31, "Ce 5d": 28, "Al 3p": 12, "Cu 3d": 12, "the rest": 17}, "states_at_the_fermi_level_per_eV_per_atom_of_its_element": {"Ce 5d": 1.12, "Ce 4f": 1.26, "Cu 3d": 0.12, "Al 3p": 0.49}}, "ground_state": {"method": "r²SCAN", "program": "our DFT code", "energy_above_hull_meV_per_atom": 0, "magnetic_order": "antiferromagnetic"}, "notes_on_the_results": {"notes": ["Within 1.5 eV of the Fermi level the density of states, per eV and atom and averaged over about 0.1 eV, is highest (3.25) at +1.40 eV. Within 1.5 eV of the Fermi level it is lowest (0.31) at −1.40 eV."]}, "run_times": {"this_property": ["Our DFT code, r²SCAN single point with density of states (12 atoms, 288 k-points, 1,815-point k-mesh for the density of states, spin-polarised): 96 s on 16 vCPUs (Intel Xeon)."]}}